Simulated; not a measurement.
{"formula": "MgMnFeO4", "space_group": "P4_122", "property": "effective masses", "method": {"name": "r²SCAN+U without spin–orbit coupling or phonons, as the bare bands' conductivity masses, averaged over each edge's carriers at 300 K", "program": "The DFT code and BoltzTraP2 26.3.1"}, "notes": ["A carrier's mass is the harmonic mean over directions.", "The distance to the next band is the least at one k-point, among the states within 0.1 eV of the edge.", "A density-of-states mass is that of one band with both spins which would hold as many carriers.", "The moments are held in their order, which a real crystal may have lost at 300 K. Another order, even of nearly the same energy, can halve or double a heavy mass.", "These masses can depend strongly on the U, and with the same U two codes differed by a quarter in one of our tests. Real carriers in such a crystal may hop as small polarons, which are left out.", "The remaining notes are on the crystal's structure and ground state.", "In our tests on oxides, the gap in r²SCAN with a U missed measured ones by 0.5 eV on average, and was about as often too wide as too narrow.", "r²SCAN+U can choose the wrong magnetic order, or give one to a crystal that really has none."], "caution": "Some of these results are doubtful; see the notes after them.", "structure": {"cell": {"a": 5.857, "c": 8.847}, "sites": [["Mg", "4c", 0.2453, 0.2453, 0.375], ["Mn", "4a", 0, 0.2525, 0], ["Fe", "4b", 0.5, 0.2485, 0], ["O", "8d", 0.0287, 0.2436, 0.7525], ["O", "8d", 0.2447, 0.482, 0.9885]], "relaxed_in": "r²SCAN+U (U = 1.7 eV on Mn and 2.5 eV on Fe)", "starting_structure": "a calculated one from the Open Quantum Materials Database"}, "values": {"electron_mass_mₑ": 0.96, "electron_masses_by_direction_mₑ": {"in the ab plane": 0.83, "along c": 1.4}, "electron_density_of_states_mass_mₑ": 0.58, "effective_density_of_conduction_states_at_300_K_per_cm3": 1.1e+19, "conduction_bottom_at": "M", "distance_to_the_next_conduction_band_of_its_spin_eV": 0.12, "distance_to_the_conduction_bottom_of_the_other_spin_eV": 2.25, "hole_mass_mₑ": 3.8, "hole_masses_by_direction_mₑ": {"in the ab plane": 4.2, "along c": 3.1}, "hole_density_of_states_mass_mₑ": 3.1, "effective_density_of_valence_states_at_300_K_per_cm3": 1.4e+20, "valence_top_at": "A", "distance_to_the_next_valence_band_of_its_spin_eV": 0.0, "distance_to_the_valence_top_of_the_other_spin_eV": 0.68}, "ground_state": {"method": "r²SCAN+U", "program": "dft", "energy_above_hull_meV_per_atom": 37, "magnetic_order": "ferrimagnetic"}, "notes_on_the_results": {"notes": ["Two bands of one spin meet at the valence top, to within 5 meV.", "The gap of these bands, 0.88 eV, is well under HSE06's, 2.26, but HSE06 can overstate the gaps of such compounds, so either may be the nearer."], "on_the_method": {"known_error": "We have no test on magnets or on bands as narrow as its holes', whose masses depend strongly on the functional and the U, and whose real carriers often hop as small polarons."}}, "run_times": {"this_property": ["r²SCAN+U single point with band energies, 6 runs (28 atoms, 150 k-points, spin-polarised): from 17 s (bands at 1 k-point) to 2.7 min (bands at 320 k-points) on 16 vCPUs (AMD EPYC), summing to 8.2 min.", "BoltzTraP2, band interpolation and Boltzmann transport (28 atoms, 8 bands, 203 irreducible k-points): 4 s on 4 vCPUs (AMD EPYC).", "Together these used 2.2 vCPU-hours."]}}